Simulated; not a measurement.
{"formula": "Na7In3Se8", "space_group": "P-1", "property": "band gap", "method": {"name": "HSE06, without phonons or spin–orbit coupling, but for the values that name the coupling", "program": "dft", "known_error": "In our tests on 150 semiconductors to which it gave 1 to 4 eV, HSE06 missed the measured gap by 0.3 eV on average, and was up to about 1 eV too narrow in ionic ones."}, "notes": ["In our tests on 16 gaps under 4 eV, HSE06 with the coupling was 0.2 eV narrower than measured on average, and it can be 1 eV narrower in an ionic crystal."], "structure": {"cell": {"a": 6.619, "b": 10.401, "c": 13.484, "alpha": 91.66, "beta": 90.17, "gamma": 90.33}, "sites": [["Na", "2i", 0.0163, 0.3771, 0.134], ["Na", "2i", 0.0215, 0.1401, 0.3762], ["Na", "2i", 0.2201, 0.89, 0.2263], ["Na", "2i", 0.2324, 0.3855, 0.7342], ["Na", "2i", 0.249, 0.6371, 0.4801], ["Na", "2i", 0.2421, 0.129, 0.983], ["Na", "2i", 0.3499, 0.3732, 0.3214], ["In", "2i", 0.3626, 0.6179, 0.0662], ["In", "2i", 0.3643, 0.1128, 0.5737], ["In", "2i", 0.372, 0.8447, 0.8055], ["Se", "2i", 0.2272, 0.6615, 0.6962], ["Se", "2i", 0.2393, 0.6148, 0.2444], ["Se", "2i", 0.242, 0.8344, 0.9924], ["Se", "2i", 0.2432, 0.3337, 0.5228], ["Se", "2i", 0.247, 0.0774, 0.7567], ["Se", "2i", 0.2458, 0.1572, 0.1931], ["Se", "2i", 0.2465, 0.9222, 0.4525], ["Se", "2i", 0.2472, 0.4185, 0.9532]], "relaxed_in": "r²SCAN+rVV10", "starting_structure": "a measured one from the Crystallography Open Database"}, "values": {"band_gap_eV": 2.1, "gap_type": "direct", "valence_top_at": "Γ", "conduction_bottom_at": "Γ", "least_direct_gap_eV": 2.1, "band_gap_with_spin_orbit_eV": 2.04}, "ground_state": {"method": "r²SCAN+rVV10", "program": "dft", "energy_above_hull_meV_per_atom": 1, "band_gap_eV": 1.68, "magnetic_order": "none"}, "notes_on_the_results": {"notes": ["The gap with spin–orbit coupling is HSE06's, less the 0.06 eV that the coupling takes from the gap in r²SCAN on this structure."]}, "run_times": {"this_property": ["HSE06 single point with band energies (36 atoms, 6 k-points, bands at 7 k-points): 60 s on 32 vCPUs (AMD EPYC).", "r²SCAN single point, 2 runs (36 atoms): 8 s (12 k-points) and 29 s (48 k-points) on 16 vCPUs (AMD EPYC).", "r²SCAN single point with band energies, 2 runs (36 atoms, 12 k-points): 15 s (bands at 7 k-points) and 33 s (bands at 61 k-points) on 16 vCPUs (AMD EPYC).", "r²SCAN+SOC single point with band energies (36 atoms, 12 k-points, with a search for the band edges over many further k-points): 67 s on 16 vCPUs (AMD EPYC).", "Together these used 73 vCPU-minutes.", "Of these, the runs added for a study of the band edges with spin–orbit coupling (methods run: r²SCAN, r²SCAN+SOC) used 41 vCPU-minutes.", "A calculation may also rest on runs that weren't added for it."]}}